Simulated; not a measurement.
{"formula": "MgGa2SiN4", "space_group": "I-42m", "property": "point defect", "of": {"defect": "O on N's site"}, "method": {"name": "HSE06 supercell at one k-point, with the atoms held where r²SCAN left them after a search in PBEsol, and corrected for its size", "program": "VASP 6.6.1, with our DFT code for the band gap and the permittivities, and pydefect 0.10.1 for the correction", "known_error": "Twenty donors' levels were 0.13 eV from measured ones on average, but the eight deeper than 0.1 eV were 0.3 off and the worst 1.2."}, "notes": ["Charges from +1 to −1 were calculated, in a supercell of 80 atoms whose images lie 9.6 Å apart. There, at one mean-value k-point, away from Γ, VASP relaxed eleven defect structures with PBEsol, and then, with r²SCAN, the best at each charge that the defect held. A relaxation stops, often at its first step in the second functional, once it is predicted to gain under 4 meV more in the first or 8 meV in the second, and that gain is counted. One that runs out of steps may have up to 50 meV left. The size correction (after Kumagai and Oba) uses a static permittivity of 8.8 to 9.5 by axis.", "Only the nearest neighbours are listed, so longer bonds may be left out.", "The remaining notes are on the crystal's structure and ground state.", "The gap in r²SCAN is typically 20 to 30% too narrow, by our tests."], "caution": "Some of these results are doubtful; see the notes after them.", "structure": {"cell": {"a": 4.538, "c": 8.505}, "sites": [["Mg", "2a", 0, 0, 0], ["Ga", "4d", 0, 0.5, 0.25], ["Si", "2b", 0, 0, 0.5], ["N", "8i", 0.2211, 0.2211, 0.3793]], "relaxed_in": "r²SCAN", "starting_structure": "a calculated one from the Alexandria database"}, "values": {"host_band_gap_eV": 4.19, "stable_charges": [1, 0], "further_charges_may_be_stable": true, "transition_levels": [{"charges": "+1/0", "above_valence_band_eV": 4.15, "below_conduction_band_eV": 0.05, "kind": "shallow donor"}]}, "ground_state": {"method": "r²SCAN", "program": "our DFT code", "energy_above_hull_meV_per_atom": 29, "magnetic_order": "none"}, "notes_on_the_results": {"notes": ["VASP then ran HSE06 on three of the defect's structures and on the perfect cell, with the atoms held. Those are the states that were stable in r²SCAN or might become so, and the hybrid hasn't tested any other charge. The valence-band top is the perfect cell's highest level, moved by r²SCAN's step from its k-point to the true top, and the gap of 4.2 eV is HSE06's by our DFT code.", "As the Fermi level rises through the gap, the defect's charge goes from +1 to 0. (+1/0) is shallow: no deeper state of its electron was found, and a hydrogen-like model with a calculated band mass of 0.28 free-electron masses binds it by roughly 0.047 eV. No negative state was found to be stable in the gap (but no starting structure put a second electron into the first one's distortion).", "Counting from the valence-band top, the study from r²SCAN's energies, in the same gap, has (+1/0) at 3.97 eV. That study's energy at a charge of 0 isn't plain r²SCAN's, whose self-interaction tends to spread a carrier. The trapped electron's energy is taken from its orbital, as calculated in the same structure without that carrier. Not all of that study's levels are settled.", "At a charge of +1, it has 1 Si at 1.77 Å, 2 Ga at 2.06 Å and 1 Mg at 2.09 Å, where N had 1 Si at 1.75 Å, 2 Ga at 1.95 Å and 1 Mg at 2.06 Å.", "At a charge of −1 the extra electrons spread widely from each of the search's usual starting structures that settled in PBEsol, whose conduction band lies too low. So four distorted starting structures were relaxed again at a k-point where that band lies 0.91 eV higher. The lowest structure that kept those electrons localised was relaxed in r²SCAN at the usual k-point, and kept them there too.", "A shallow level's depth isn't the hybrid's own, since the model takes its mass and permittivity from the study in r²SCAN. HSE06 often makes so wide a gap too narrow, by a few tenths of an eV or, in the widest, by over 2 eV, so levels may lie further from one edge or both than is given, and one just inside the true gap may be missed."]}, "run_times": {"this_property": ["Our DFT code, r²SCAN single point (8 atoms, 5×5×5 k-mesh): 7 s on 4 vCPUs (AMD EPYC).", "Our DFT code, HSE06 single point with band energies (8 atoms, 75 k-points, bands at 3 k-points): 24 s on 16 vCPUs (AMD EPYC).", "Our DFT code, r²SCAN single point with band energies (8 atoms, 245 k-points, bands at 4 k-points): 8 s on 4 vCPUs (AMD EPYC).", "Our DFT code, r²SCAN DFPT Γ-point phonons, permittivity and Born charges with their ground state (8 atoms, 5×5×5 k-mesh, further k-points of its own for the field's response): 4 s on one H100 GPU.", "pydefect, finite-size charge corrections, 16 runs: 2 to 3 s each on 4 vCPUs, summing to 36 s.", "Its runs, timed or not, include those on the perfect crystal, and the semilocal search for the defect's structures."]}}